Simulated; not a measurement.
{"formula": "Pd5TlTe", "space_group": "P4/mmm", "property": "optical response and colour of a metal", "method": {"name": "r²SCAN", "program": "dft", "known_error": "In our tests on 21 metals, its reflectance near 633 nm missed the measured one by 4 percentage points in the median, but by 19 to 28 in copper, TiN and AuAl₂, and in an earlier test by 38 in VN."}, "notes": ["The spectrum is that of independent particles, without local fields or spin–orbit coupling. The free electrons' damping isn't calculated, but taken as 0.1 eV. The transitions between bands are smeared by 0.1 eV, and their lifetimes, which would smooth peaks and dips, are left out.", "A reflectance is a flat surface's at normal incidence, and the colour is that of its mirror reflection in daylight. They and ε are means over polarisations. The film is free-standing and has that mean ε, and the sunlight is AM1.5G. The sphere is far smaller than the wavelength, and a value for a range is a mean over photon energy.", "The lowest plasmon is taken as the first energy at which ε₁ rises through zero with an ε₂ under 2, or under 5 if that zero is sharp."], "structure": {"cell": {"a": 4.118, "c": 7.378}, "sites": [["Pd", "1a", 0, 0, 0], ["Pd", "4i", 0, 0.5, 0.2705], ["Tl", "1c", 0.5, 0.5, 0], ["Te", "1b", 0, 0, 0.5]], "relaxed_in": "r²SCAN", "starting_structure": "a calculated one from the Alexandria database"}, "values": {"unscreened_plasma_energy_of_free_electrons_eV": 3.52, "least_unscreened_plasma_energy_over_polarisations_eV": 3.44, "polarisation_of_plasmon_and_onset": "none, as they are those of the mean ε", "lowest_plasmon_eV": null, "interband_onset_eV": null, "reflectance_percent": {"450 nm": 57, "550 nm": 63, "633 nm": 66, "650 nm": 67}, "permittivity_at_633_nm": {"ε1": -11, "ε2": 23}, "interband_ε2": {"0.5 eV": 69, "0.75 eV": 47, "1 eV": 35, "1.25 eV": 34, "1.5 eV": 39, "2 eV": 21, "3 eV": 8.8, "5 eV": 5.7}, "plasmonic_quality_−ε1/ε2_at_633_nm": 0.5, "colour_CIELAB": {"L*": 83, "a*": 1, "b*": 5, "C*": 5}, "sunlight_absorbed_by_an_opaque_piece_percent": 38, "daylight_through_a_10_nm_film_percent": 24, "width_of_hyperbolic_range_eV": 0.0, "absorption_of_a_small_sphere_in_water_um2_per_um3": {"400 to 700 nm": 19, "700 to 1350 nm": 3.8}, "mean_interband_ε2_from_800_to_2500_nm": 41}, "ground_state": {"method": "r²SCAN", "program": "dft", "energy_above_hull_meV_per_atom": 0, "magnetic_order": "none"}, "notes_on_the_results": {"notes": ["The free electrons' plasma energy is 3.52 eV (3.4 across c and 3.7 along c). The mean ε₁ first rises through zero at 0.98 eV, but with an ε₂ of 37 that is too damped to count as a plasmon. The mean ε has no plasmon up to 24 eV.", "Up to 8 eV, the mean ε₂ of the transitions between bands has a local peak of 71 at 0.5 eV. It is already over 1 at 0.3 eV, the lowest energy that is looked at, so no onset is given.", "At 633 nm, depending on the polarisation, it reflects 65% across c and 69% along c, a contrast of 4 points.", "The absorption of a small sphere of it in water has no strong, clear peak between 0.5 and 5 eV, but rises to 67 μm² per μm³ by 5 eV. The sphere's plasmon needs ε₁ near −3.5 and a small ε₂.", "From 6.75 eV to 8 eV, the highest that is looked at, ε₁ is negative for one polarisation and positive for another, and that is the widest of several such stretches. But to count as hyperbolic it has to be larger in size than ε₂ in both, and no such range is 0.05 eV wide. Within that stretch it comes nearest at 7.51 eV, where ε is 0.42 + 3.9i across c and −0.42 + 3.9i along c."]}, "run_times": {"this_property": ["r²SCAN single point with independent-particle optics (7 atoms, 486 k-points, 124 bands, k·p interpolation between the k-points): 2.5 min on 4 vCPUs (Intel Xeon)."]}}